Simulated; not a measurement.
{"formula": "Cm2SnS5", "space_group": "Pbam", "property": "relaxed structure and formation energy", "method": {"name": "r²SCAN", "program": "dft", "known_error": "On compounds of Pa to Cm in our tests, with or without rVV10, it missed over 50 measured formation enthalpies by 0.07 to 0.08 eV per atom and 147 volumes by 2.2% on average."}, "notes": ["DFT took every step of the relaxation. No distortion of lower symmetry was looked for, except any that an order of spins or orbitals brings, so the crystal may be unstable against one.", "The values with spin–orbit coupling rest on a further run, with no atom moved and the spins started along c. All the others leave it out. With Pa to Cm we haven't tested the coupling's effect on the formation energy against measurement, and it can differ much between functionals and between programs.", "The hull is built from a list of measured and predicted phases of these elements, in the same method. Most of those were relaxed by a learned potential and then loosely by DFT, which in a few left the potential's cell as it was.", "In our tests the cohesive energies of Th to Cm missed by up to 1 eV per atom.", "The density takes Cm's mass number as 247.", "A label such as S1 counts that element's sites, in the structure's order.", "Our list of phases has no other structure of this formula, so none was compared.", "Nearly all the compounds of Cm from which the hull is built are copies of like elements' compounds, so a missing competing phase is likelier than usual.", "Curium has no stable isotope, so this crystal is radioactive.", "r²SCAN can choose the wrong magnetic order, or give one to a crystal that really has none."], "caution": "Some of these results are doubtful; see the notes after them.", "structure": {"cell": {"a": 7.839, "b": 11.404, "c": 3.869}, "sites": [["Cm", "4g", 0.0365, 0.3271, 0], ["Sn", "2b", 0, 0, 0.5], ["S", "2d", 0, 0.5, 0.5], ["S", "4g", 0.1723, 0.0904, 0], ["S", "4h", 0.1698, 0.8055, 0.5]], "relaxed_in": "r²SCAN", "before_relaxation": {"source": "a guess, made by putting other elements into another crystal's structure, with its cell estimated from like compounds, by learned potentials and a fit to DFT's volumes", "space_group": "Pbam", "cell": {"a": 7.712, "b": 11.4, "c": 3.897}, "sites": [["Cm", "4g", 0.0421, 0.329, 0], ["Sn", "2b", 0, 0, 0.5], ["S", "2d", 0, 0.5, 0.5], ["S", "4g", 0.1775, 0.088, 0], ["S", "4h", 0.167, 0.802, 0.5]]}}, "values": {"formation_energy_eV_per_atom": -1.606, "energy_above_hull_meV_per_atom": 0, "cohesive_energy_eV_per_atom": 4.81, "band_gap_eV": 0.36, "gap_is_direct": false, "least_direct_gap_eV": 0.41, "density_g_per_cm3": 7.42, "volume_Å3_per_atom": 21.62, "magnetic_order": "antiferromagnetic", "kind_of_order_is_decided_in_this_method": true, "net_moment_μB_per_formula_unit": 0.0, "formation_energy_with_spin_orbit_eV_per_atom": -1.587, "band_gap_with_spin_orbit_eV": 0.36, "dimensions_of_bonding": 3, "is_polar": false, "nearest_neighbours_Å": {"Sn–S": 2.57, "Cm–S": 2.78}, "neighbours": {"Cm": "8 S at 2.78 to 3.02 Å", "Sn": "6 S (4 at 2.57 and 2 at 2.59 Å) [SnS₆ octahedron, angles 83 to 97°]", "S1": "4 Cm at 2.78 Å", "S2": "2 Sn at 2.57 Å (97° apart) and 2 Cm at 2.90 and 3.01 Å", "S3": "1 Sn at 2.59 Å and 4 Cm (2 at 2.94 and 2 at 3.02 Å)"}, "shortest_distances_of_other_pairs_Å": {"Cm–Cm": 3.87, "Sn–Sn": 3.87}, "lowest_mixture_of_other_formulas": [{"formula": "Cm2S3", "space_group": "Pnma", "share_of_atoms": 0.625, "formation_energy_eV_per_atom": -2.266, "structure_is_by_analogy": true}, {"formula": "SnS2", "space_group": "P-3m1", "share_of_atoms": 0.375, "formation_energy_eV_per_atom": -0.492, "structure_is_from": "the Materials Project"}], "energy_above_that_mixture_meV_per_atom": -5}, "notes_on_the_results": {"notes": ["Through its 8 S, Cm shares faces with 4 Cm, edges with 1 Cm and 2 Sn, and corners with 6 Cm and 4 Sn. Through its 6 S, Sn shares edges with 4 Cm and 2 Sn, and corners with 8 Cm.", "The formation energy is relative to antiferromagnetic distorted double hcp Cm, grey Sn and orthorhombic S₈.", "The relaxed crystal is itself among the listed phases, one built by analogy with a form of Ce₂SnS₅.", "The band gap is indirect, from a point near k = (0, 0, 0.11) to Γ. At their nearest, the two edges' k-points lie 0.19 Å⁻¹ apart. The least direct gap lies at Γ. Here k is in the reciprocal axes of the conventional cell.", "Spin–orbit coupling changes the gap by at most a third, and on average narrows the direct gaps by under a third of the least one, so the bands are taken not to be inverted by it.", "In r²SCAN, a gap as narrow as this crystal's is often half the real one, or less."]}, "run_times": {"relaxation_and_ground_state": ["r²SCAN single point, 8 runs (16 atoms, spin-polarised): from 49 s (24 k-points) to 84 s (40 k-points, light settings) on 4 vCPUs (Intel Xeon), summing to 8.9 min.", "r²SCAN single point, 11 runs (spin-polarised): from 14 s (32 atoms, 24 k-points, light settings) to 63 s (16 atoms, 120 k-points) on 16 vCPUs, summing to 4.8 min.", "r²SCAN relaxation (16 atoms, 60 k-points, spin-polarised, 8 steps): 3.3 min on 16 vCPUs (AMD EPYC).", "r²SCAN single point with band energies, 3 runs (16 atoms, spin-polarised): from 35 s (40 k-points, bands at 13 k-points) to 1.9 min (120 k-points, bands at 11 k-points) on 16 vCPUs (Intel Xeon), summing to 4.3 min.", "r²SCAN+SOC single point with band energies, 2 runs (16 atoms, 40 k-points): 4.2 min (bands at 13 k-points) and 20 min (with a search for the band edges over many further k-points) on 16 vCPUs.", "Together these used 10 vCPU-hours."]}}